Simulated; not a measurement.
{"formula": "Fe2InI8", "space_group": "Cm", "property": "electric field gradients and quadrupole couplings", "method": {"name": "r²SCAN+U+rVV10 (U = 2.5 eV on Fe)", "program": "dft", "known_error": "In our tests on 74 crystals, none a known magnet or with a U, 83 quadrupole couplings lay typically 10% from the measured ones, but small ones can be far off, and in four salts with nearly degenerate d orbitals Fe's Mössbauer splittings were mostly 1.6 to 3 times too large."}, "notes": ["The gradients are for atoms at rest. Vzz is the tensor's principal value of largest size. A coupling is the size of eQVzz/h, for the isotope's tabulated quadrupole moment Q (Stone, IAEA, INDC(NDS)-0833, 2021). A site's number counts its element's sites in the structure's order.", "Spin–orbit coupling is left out, which can move the gradients at and beside In and I. In our tests it moved some heavy elements' by next to nothing, and Bi's in Bi₂Se₃ by over half.", "The gradients are those of the magnetic state, whose order, uneven filling of the orbitals or slight distortion can give a site a gradient or an asymmetry that the structure's symmetry forbids. Where it makes a site's atoms differ, the largest is given. An NQR line leaves out the hyperfine field of that order, which would split it.", "The remaining notes are on the crystal's structure and ground state.", "In our tests on five chlorides and bromides, the gap in r²SCAN with a U was up to 1.5 eV too narrow.", "With spin–orbit coupling a gap in r²SCAN+U+rVV10 is usually too narrow, so it needn't be nearer the real one than the gap without.", "r²SCAN+U+rVV10 can choose the wrong magnetic order, or give one to a crystal that really has none.", "With a U, an order of the d orbitals can distort a crystal far more than it really does."], "caution": "Some of these results are doubtful; see the notes after them.", "structure": {"cell": {"a": 14.697, "b": 8.438, "c": 6.91, "beta": 91.46}, "sites": [["Fe", "2a", 0, 0, 0], ["Fe", "2a", 0.3534, 0, 0.2208], ["In", "2a", 0.1724, 0, 0.6146], ["I", "2a", 0.0042, 0, 0.3834], ["I", "2a", 0.3555, 0, 0.8495], ["I", "2a", 0.5161, 0, 0.3347], ["I", "2a", 0.8338, 0, 0.8842], ["I", "4b", 0.0994, 0.2401, 0.8582], ["I", "4b", 0.2635, 0.2376, 0.3656]], "relaxed_in": "r²SCAN+U+rVV10 (U = 2.5 eV on Fe)", "starting_structure": "a calculated one from the Alexandria database"}, "values": {"sites": {"Fe1": {"Vzz_1e21_V_per_m2": 16.0, "asymmetry": 0.49}, "Fe2": {"Vzz_1e21_V_per_m2": -3.65, "asymmetry": 0.94}, "In": {"Vzz_1e21_V_per_m2": 4.02, "asymmetry": 0.29, "isotope": "115In", "quadrupole_coupling_size_MHz": 75.1, "highest_NQR_line_MHz": 12.4}, "I1": {"Vzz_1e21_V_per_m2": 39.9, "asymmetry": 0.79, "Vzz_axis": "at 44° to its shortest bond (to Fe)", "isotope": "127I", "quadrupole_coupling_size_MHz": 663, "highest_NQR_line_MHz": 181}, "I2": {"Vzz_1e21_V_per_m2": 34.1, "asymmetry": 0.73, "Vzz_axis": "at 21° to its shortest bond (to Fe)", "isotope": "127I", "quadrupole_coupling_size_MHz": 567, "highest_NQR_line_MHz": 157}, "I3": {"Vzz_1e21_V_per_m2": 27.8, "asymmetry": 0.07, "Vzz_axis": "towards a neighbouring Fe", "isotope": "127I", "quadrupole_coupling_size_MHz": 462, "highest_NQR_line_MHz": 139}, "I4": {"Vzz_1e21_V_per_m2": 27.5, "asymmetry": 0.19, "Vzz_axis": "towards a neighbouring Fe", "isotope": "127I", "quadrupole_coupling_size_MHz": 458, "highest_NQR_line_MHz": 136}, "I5": {"Vzz_1e21_V_per_m2": -38.3, "asymmetry": 0.95, "Vzz_axis": "at 89° to its shortest bond (to Fe)", "isotope": "127I", "quadrupole_coupling_size_MHz": 637, "highest_NQR_line_MHz": 170}, "I6": {"Vzz_1e21_V_per_m2": -37.4, "asymmetry": 0.11, "Vzz_axis": "at 90° to its shortest bond (to Fe)", "isotope": "127I", "quadrupole_coupling_size_MHz": 622, "highest_NQR_line_MHz": 186}}}, "ground_state": {"method": "r²SCAN+U+rVV10", "program": "dft", "energy_above_hull_meV_per_atom": 85, "magnetic_order": "antiferromagnetic"}, "notes_on_the_results": {"notes": ["By Löwdin's projections, I1's p orbital along the axis of Vzz holds 1.59 electrons, and the two across it 1.88 each on average; I5's p orbital along the axis of Vzz holds 1.93 electrons, and the two across it 1.68 each on average; I6's p orbital along the axis of Vzz holds 1.90 electrons, and the two across it 1.67 each on average. These counts move charge from anions to cations, so they compare only between sites with like neighbours, and to about 0.03 electron. In our tests such counts followed large changes of a gradient, but not always those of about 10%.", "Where the asymmetry is near 1, Vzz's sign and axis say little.", "The remaining notes are on the crystal's structure and ground state.", "The crystal's relaxation began in space group C2/m with 11 atoms in the primitive cell, and didn't keep that symmetry.", "The electrons with a U may settle in several states, and this is the lowest that a search found in this cell.", "The ground state's band edges weren't searched for again with spin–orbit coupling, so its gap with that may be too wide."]}, "run_times": {"this_property": ["r²SCAN+U+rVV10 single point with electric field gradients (22 atoms, 48 k-points, spin-polarised): 3.0 min on 16 vCPUs (Intel Xeon).", "r²SCAN+U+rVV10 single point (22 atoms, 48 k-points, spin-polarised): 4.7 min on 16 vCPUs (Intel Xeon).", "Together these used 2.1 vCPU-hours."]}}